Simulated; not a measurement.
{"formula": "ZnAl2Te3Se", "space_group": "P1", "property": "effective masses", "method": {"name": "r²SCAN+rVV10 without spin–orbit coupling or phonons, as the bare bands' conductivity masses, averaged over each edge's carriers at 300 K", "program": "The DFT code and BoltzTraP2 26.3.1", "known_error": "In our tests against HSE06 with spin–orbit coupling, r²SCAN's mean masses were 8% off for the electrons of 12 semiconductors and 13% off for the holes of nine, which were mostly too light."}, "notes": ["A carrier's mass is the harmonic mean over directions.", "The distance to the next band is the least at one k-point, among the states within 0.1 eV of the edge.", "Spin–orbit coupling on its heavy atoms can change the masses markedly.", "Coordinates of k are in the reciprocal axes of the conventional cell.", "The remaining notes are on the crystal's structure and ground state.", "The gap in r²SCAN+rVV10 is typically 20 to 30% too narrow, by our tests.", "With spin–orbit coupling a gap in r²SCAN+rVV10 is usually too narrow, so it needn't be nearer the real one than the gap without."], "values": {"electron_mass_mₑ": 0.24, "electron_masses_by_direction_mₑ": {"along [110]": 0.17, "at 16° from the normal to the ab plane": 0.24, "at 16° from [1−10]": 0.39}, "electron_density_of_states_mass_mₑ": 0.25, "effective_density_of_conduction_states_at_300_K_per_cm3": 3.1e+18, "conduction_bottom_at": "zone-boundary point k = (0.5, 0.5, −0.5)", "distance_to_the_next_conduction_band_eV": 0.99, "hole_mass_mₑ": 0.64, "hole_masses_by_direction_mₑ": {"at 10° from [110]": 0.3, "at 18° from the normal to the ab plane": 0.87, "at 15° from [1−10]": 4.5}, "hole_density_of_states_mass_mₑ": 1.9, "effective_density_of_valence_states_at_300_K_per_cm3": 6.8e+19, "valence_top_at": "Γ", "distance_to_the_next_valence_band_eV": 0.01}, "structure": {"cell": {"a": 5.896, "b": 5.9, "c": 7.099, "alpha": 114.45, "beta": 113.51, "gamma": 90.85}, "sites": [["Zn", "1a", 0, 0, 0], ["Al", "1a", 0.247, 0.719, 0.4838], ["Al", "1a", 0.4812, 0.4803, 0.0031], ["Te", "1a", 0.0933, 0.5858, 0.7297], ["Te", "1a", 0.6203, 0.1213, 0.7288], ["Te", "1a", 0.8624, 0.8787, 0.2656], ["Se", "1a", 0.3747, 0.3641, 0.2517]], "relaxed_in": "r²SCAN+rVV10", "starting_structure": "a calculated one from the Open Quantum Materials Database"}, "ground_state": {"method": "r²SCAN+rVV10", "program": "dft", "energy_above_hull_meV_per_atom": 13, "magnetic_order": "none"}, "run_times": {"this_property": ["r²SCAN+rVV10 single point with band energies, 5 runs (7 atoms, 4×4×4 k-mesh): from 13 s (bands at 148 k-points) to 26 s (bands at 320 k-points) on 16 vCPUs (AMD EPYC), summing to 94 s.", "r²SCAN+rVV10 single point with band energies (7 atoms, 4×4×4 k-mesh, bands at 1 k-point): 15 s on 4 vCPUs (AMD EPYC).", "BoltzTraP2, band interpolation and Boltzmann transport (7 atoms, 6 bands, 669 irreducible k-points): 10 s on 4 vCPUs (AMD EPYC).", "Together these used 27 vCPU-minutes."]}}